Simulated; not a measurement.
{"formula": "Lu2WO6", "space_group": "P2/c", "property": "point defect", "of": {"defect": "Mg on Lu's site", "site": ["Lu", "4g", 0.2963, 0.3167, 0.9213]}, "method": {"name": "r²SCAN supercell at one k-point, searched from several starting structures in PBEsol, corrected for its size, and set against HSE06's band edges", "program": "VASP 6.6.1, with our DFT code for the band edges and the permittivity, and pydefect 0.10.1 for the correction", "known_error": "Twenty-four acceptors' levels were 0.26 eV from measured ones on average, and mostly too deep; formation energies were 0.5 eV off for Schottky and Frenkel pairs, nearly all in halides, and a like calculation of neutral oxygen vacancies was 0.8 eV off."}, "notes": ["The band edges are HSE06's, by our DFT code, 4.7 eV apart. Aligned by the mean electrostatic potential, HSE06's valence-band top lies 0.84 eV below r²SCAN's, and its conduction-band bottom 0.44 eV above r²SCAN's, whose gap is 3.43 eV with the supercell's settings. These values leave out spin–orbit coupling, which narrows the ground state's gap by 0.16 eV. Unless it is said below, a deep level stays put while those edges move, so its depth changes by that edge's shift.", "This Mg has no valence electron left to give once the defect's charge is −1, so at +1 and +3 the further holes are on the host's atoms. Only the nearest neighbours are listed, so longer bonds may be left out.", "The remaining notes are on the crystal's structure and ground state.", "In a wide-gap oxide of Ti, V, Nb, Ta, Mo or W, the gap in r²SCAN is typically 0 to 15% below the measured edge of absorption, by our tests.", "With spin–orbit coupling a gap in r²SCAN is usually too narrow, so it needn't be nearer the real one than the gap without."], "caution": "Some of these results are doubtful; see the notes after them.", "structure": {"cell": {"a": 7.536, "b": 5.258, "c": 11.195, "beta": 104.74}, "sites": [["Lu", "2e", 0, 0.1833, 0.25], ["Lu", "2f", 0.5, 0.2395, 0.25], ["Lu", "4g", 0.2963, 0.3167, 0.9213], ["W", "4g", 0.2213, 0.2438, 0.6132], ["O", "4g", 0.012, 0.142, 0.8863], ["O", "4g", 0.1326, 0.3466, 0.4499], ["O", "4g", 0.2105, 0.4827, 0.2291], ["O", "4g", 0.2894, 0.036, 0.7744], ["O", "4g", 0.3476, 0.0332, 0.0696], ["O", "4g", 0.4396, 0.4588, 0.604]], "relaxed_in": "r²SCAN", "starting_structure": "a measured one from the Crystallography Open Database"}, "values": {"stable_charges": null, "transition_levels": null, "formation_energy_with_fermi_level_at_valence_band_top_eV": null, "formation_energy_with_fermi_level_in_mid_gap_eV": null}, "ground_state": {"method": "r²SCAN", "program": "our DFT code", "energy_above_hull_meV_per_atom": 0, "magnetic_order": "none"}, "notes_on_the_results": {"notes": ["Charges from +3 to −1 were calculated, in a supercell of 72 atoms whose images lie 9.2 Å apart. There, at one mean-value k-point, away from Γ, VASP relaxed 19 defect structures with PBEsol, and then, with r²SCAN, the best at each charge that the defect held. A relaxation stops, often at its first step in the second functional, once it is predicted to gain under 4 meV more in the first or 8 meV in the second, and that gain is counted. One that runs out of steps may have up to 50 meV left. The size correction (after Kumagai and Oba) uses a static permittivity of 16 to 29 by axis. Of three sites it is on the one that is lowest at a charge of −1, by 0.30 and 0.47 eV in PBEsol. Its other charges were started only there, and on another site its levels may differ.", "The defect's levels aren't settled, since r²SCAN puts Lu's 4f levels so high that they make much of the valence-band top, and would take a hole that belongs elsewhere.", "What follows is what came out all the same, and none of it is settled. As the Fermi level rises through the gap, the defect's charge goes from +3 to +1, then −1. (+3/+1) isn't settled: at a charge of +2, its electron might trap itself in so polar a crystal, and no distortion that would trap it was calculated. Whatever that state's energy, the charges +3 and +1 cross 0.75 eV above the valence-band top and 3.96 eV below the conduction-band bottom. The charge of +1 may not be stable at all, since the state at a charge of +2 may lie lower. (+1/−1) lies 0.89 eV above the valence-band top and 3.82 eV below the conduction-band bottom. It takes more than one electron at once, but there the charge 0 lies 0.02 eV higher with its hole self-trapped (and its self-interaction taken out), so near that a negative U isn't shown.", "At a charge of −1, it has 6 O at 2.05 to 2.30 Å, where Lu had 7 O at 2.19 to 2.37 Å (of which 1 O is now 2.70 Å away). At a charge of +1, it has 6 O at 1.98 to 2.27 Å, where Lu had 7 O at 2.19 to 2.37 Å (of which 1 O is now 2.70 Å away), and lies 0.4 Å off the site, and one O atom has moved 1.4 Å off its site, and two O have formed a bond of 1.51 Å. At a charge of +3, it has 6 O at 1.96 to 2.17 Å, where Lu had 7 O at 2.19 to 2.37 Å (of which 1 O is now 2.46 Å away), and lies 0.6 Å off the site, and 2 O atoms have moved 1.0 to 1.2 Å off their sites, and two O have formed a bond of 1.39 Å.", "Formation energy, not settled: 0.65 eV with the Fermi level in mid-gap (−0.29 eV at the valence-band top and −1.71 eV at the conduction-band bottom), under the conditions of growth that favour the defect most, with chemical potentials, counted from the elements at 0 K, of −4.85 eV for Mg and −8.13 eV for Lu, in equilibrium with O₂ gas at 1000 K and 1 bar, solid MgO from the Materials Project and solid MgWO₄ from the Materials Project. Where the energy is below zero, the defect would form until it had moved the Fermi level.", "At a charge of 0 the defect can capture an electron from the conduction-band bottom, which frees 3.83 eV. Its luminescence isn't settled, since its levels aren't, so these numbers are only for information. The atoms then move, by 3.2 amu^½ Å in mass-weighted distance, and give 1.28 eV to phonons, so the emission peaks at 2.55 eV. Of that relaxation, 0.28 eV is the correction for the cell's size, mostly for the ions' polarisation beyond it. The motion and its forces are only those within the cell. By the forces that set off that motion, the phonons' mean energy is 59 meV, and so the Huang–Rhys factor is 22. That makes the band 0.65 eV wide at half its height in the cold, and 0.72 eV at 300 K. The two states' parabolas cross 1.3 eV up, which is the classical barrier to capture without light. Any error in HSE06's gap passes into these energies. This capture is at the level (0/−1), 0.88 eV above the valence-band top and 3.83 eV below the conduction-band bottom. That isn't among the levels above, since the state at a charge of 0 misses being stable by 0.02 eV where it comes nearest. In that state the hole traps itself. It is shared by two O, which close from 2.48 to 2.20 Å and hold 50% and 31% of its orbital.", "These further numbers aren't settled. A state at a charge of +2 isn't counted, since this method can't put a further, loosely held hole on the same footing as the trapped first one. If it is counted, then by r²SCAN's own states, at +3, +2, +1 and −1, without the trapped one, (+3/+2) lies 0.50 eV above the valence-band top, and (+2/−1) lies 0.93 eV above the valence-band top.", "The remaining notes are on the crystal's structure and ground state.", "Learned potentials relaxed some other structures of this formula and put them higher, and DFT didn't calculate them, so one may still be lower.", "The ground state's band edges weren't searched for again with spin–orbit coupling, so its gap with that may be too wide."]}, "run_times": {"this_property": ["Our DFT code, r²SCAN single point (36 atoms, 24 k-points): 49 s on 4 vCPUs (Intel Xeon Platinum 8488C).", "Our DFT code, HSE06 single point with band energies (36 atoms, 12 k-points, bands at 3 k-points): 3.9 min on 16 vCPUs (AMD EPYC).", "Our DFT code, r²SCAN single point with band energies (36 atoms, 50 k-points, bands at 4 k-points): 32 s on 4 vCPUs (Intel Xeon 6975P-C).", "Our DFT code, r²SCAN DFPT Γ-point phonons, permittivity and Born charges with their ground state (36 atoms, 24 k-points, further k-points of its own for the field's response): 1.8 min on 16 vCPUs (AMD EPYC).", "pydefect, finite-size charge corrections, 29 runs: 2 to 4 s each on 4 vCPUs, summing to 81 s.", "Its runs, timed or not, include those on the perfect crystal, and any on an element, but not those behind its hull of competing phases."]}}